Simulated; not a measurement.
{"formula": "La3UO6Cl3", "space_group": "P6_3/m", "property": "refractive index and optical absorption", "method": {"name": "r²SCAN by independent particles, moved to HSE06's gap, without excitons, local fields, phonons or spin–orbit coupling", "program": "dft", "known_error": "In our tests on 54 crystals with direct gaps over 1.2 eV, it missed the refractive index measured below the gap by 3% on average, while Abbe numbers were about a quarter too high, and absorption near the edge was often only half the measured."}, "notes": ["The onsets share the error of HSE06's gap. In our three tests on gaps that end in an empty f level, HSE06 without spin–orbit coupling lay 0 to 1.1 eV above the measured optical gap.", "The remaining notes are on the crystal's structure and ground state.", "Where empty 5f levels set the gap, that in r²SCAN can be far narrower than a hybrid functional's, and we haven't tested it against measurement.", "With spin–orbit coupling a gap in r²SCAN is usually too narrow, so it needn't be nearer the real one than the gap without."], "caution": "Some of these results are doubtful; see the notes after them.", "structure": {"cell": {"a": 9.564, "c": 5.632}, "sites": [["La", "6h", 0.405, 0.0898, 0.25], ["U", "2c", "1/3", "2/3", 0.25], ["O", "12i", 0.1531, 0.5193, 0.0095], ["Cl", "6h", 0.0578, 0.8075, 0.25]], "relaxed_in": "r²SCAN", "starting_structure": "a calculated one from the Materials Project"}, "values": {"refractive_index_at_long_wavelengths": 2.09, "electronic_permittivity": 4.37, "refractive_index_at_589_nm": 2.15, "refractive_index_at_589_nm_by_polarisation": {"across c": 2.13, "along c": 2.18}, "birefringence_at_long_wavelengths": 0.041, "birefringence_at_589_nm": 0.046, "abbe_number": 24, "onset_of_direct_absorption_at_1_per_μm_eV": 3.37, "onset_above_band_gap_eV": 0.23, "onset_of_direct_absorption_at_10_per_μm_eV": 4.28, "direct_absorption_at_589_nm_per_μm": 0, "efficiency_of_an_ideal_solar_cell_0.5_μm_thick_by_direct_absorption_percent": 1.8}, "ground_state": {"method": "r²SCAN", "program": "dft", "energy_above_hull_meV_per_atom": 0, "magnetic_order": "none"}, "notes_on_the_results": {"notes": ["Every transition is moved up by 1.30 eV, which makes the least direct gap 3.15 eV, as in HSE06. That is also its band gap.", "The transition across r²SCAN's least direct gap, at Γ, is forbidden or nearly so: its Kane energy 2|p|²/m is under 0.01 eV. The first transition at that point whose mean Kane energy is 1 eV or more lies 2.60 eV higher.", "Some polarisation reaches 1 per μm at 3.28 eV, and at 3.75 eV all of them do, a spread of 0.47 eV. By axis, it is first reached at 3.75 eV across c and 3.28 eV along c.", "Up to 10 eV, the mean ε₂, smoothed, has peaks of 0.36 at 3.6 eV, 2.5 at 4.6 eV, 4.0 at 5.7 eV and 6.3 at 9.6 eV.", "Sunlight (AM1.5G) offers 1.2 mA/cm² above the band gap of 3.15 eV, of which a film 500 nm thick on a mirror, with no reflection at its front, absorbs 0.7. With only the radiative loss of a perfect absorber with that gap, a film's efficiency would be 1.8%.", "With an empty 5f shell, the real absorption can begin far under HSE06's gap. UO₃'s begins about 1 eV under it (Wei et al., Chem. Sci. 16, 6744, 2025), and uranyl salts absorb from 2.5 eV (Skrodzki et al., Sci. Rep. 8, 11629, 2018), though our HSE06 gives UO₂F₂ a gap of 5.0 eV. If p, d or f levels of uranium form a band edge, spin–orbit coupling mixes them, which can brighten a weak or forbidden transition, though not one that parity forbids, and can shrink the spread between polarisations. r²SCAN misplaces the f levels of La and uranium, so the transitions from or to them are unreliable.", "Spin–orbit coupling, which is left out, narrows the least direct gap by 0.14 eV, and may move the onsets by as much."]}, "run_times": {"this_property": ["HSE06 single point with band energies (26 atoms, 36 k-points, bands at 2 k-points): 5.8 min on 16 vCPUs (AMD EPYC).", "r²SCAN single point with independent-particle optics, 2 runs (26 atoms, 45 k-points): 39 s (1 k-point for the optics, 136 empty bands) and 30 min (186 empty bands) on 4 vCPUs (AMD EPYC).", "Together these used 3.6 vCPU-hours."]}}